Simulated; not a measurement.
{"formula": "Nb6CoRu5", "space_group": "C2/m", "property": "plasma frequency and Fermi velocity", "method": {"name": "r²SCAN", "program": "The DFT code and BoltzTraP2 26.3.1", "known_error": "In our tests on 28 metals, its plasma frequencies missed the measured ones by 13% in the median and were mostly too high, most of all in the magnets Fe and FeSn, at 1.7 and 2.6 times the measured."}, "notes": ["The sums over the Fermi surface are at 300 K, without spin–orbit coupling. The plasma frequency is Drude's, unscreened. All electrons are taken to have one mean free path λ, which isn't calculated. Correlations that make electrons heavier are left out.", "These are the figures of the magnetic order that is given, and can change much with that order.", "The remaining notes are on the crystal's structure and ground state.", "r²SCAN puts the magnetic metals Cr, Fe and Co too low in energy beside many of their compounds, so one that has been made can seem unstable, most of all where that element is among its competing phases.", "r²SCAN can give a metal moments that are too large, or that the real one lacks, and can choose the wrong order."], "caution": "Some of these results are doubtful; see the notes after them.", "values": {"plasma_frequency_eV": 3.51, "rms_fermi_velocity_1e5_m_per_s": 2.91, "resistivity_times_mean_free_path_1e-16_ohm_m2": 13.2, "lowest_plasma_frequency_eV": 2.92, "highest_plasma_frequency_eV": 3.89, "resistivity_times_mean_free_path_along_best_axis_1e-16_ohm_m2": 10.9, "resistivity_times_mean_free_path_along_worst_axis_1e-16_ohm_m2": 18.6, "spin_polarisation_of_current_percent": -9}, "structure": {"cell": {"a": 13.84, "b": 6.123, "c": 4.52, "beta": 102.67}, "sites": [["Nb", "4g", 0, 0.2478, 0], ["Nb", "8j", 0.1604, 0.251, 0.6878], ["Co", "2c", 0, 0, 0.5], ["Ru", "2d", 0, 0.5, 0.5], ["Ru", "4i", 0.1715, 0, 0.2027], ["Ru", "4i", 0.3242, 0, 0.7961]], "relaxed_in": "r²SCAN", "starting_structure": "a calculated one from the Alexandria database"}, "ground_state": {"method": "r²SCAN", "program": "dft", "energy_above_hull_meV_per_atom": 59, "magnetic_order": "ferromagnetic", "kind_of_order_is_decided_in_this_method": false}, "notes_on_the_results": {"notes": ["The plasma frequency is 3.89 eV along c, 3.64 along b and 2.92 normal to the bc plane, with a root mean square of 3.51.", "The resistivity times λ is 10.9 × 10⁻¹⁶ Ω m² at 4° from c, 12.1 along b and 18.6 at 4° from the normal to the bc plane, with a harmonic mean of 13.2.", "The mean plasma frequency is 2.36 eV for the majority spin and 2.59 eV for the minority spin, which add in squares. In these sums the two spins have 0.41 and 0.45 states per eV and atom, with root-mean-square velocities of 2.83 and 2.98 × 10⁵ m/s. With one relaxation time, the current's spin polarisation is 9%, in favour of the minority spin.", "A check of the slopes at some points suggests that the interpolation makes the plasma frequency about 5% too low.", "The remaining notes are on the crystal's structure and ground state.", "The magnetic order is undecided, since the lowest states are too close to rank with confidence."]}, "run_times": {"this_property": ["r²SCAN single point with band energies, 58 runs (12 atoms, 576 k-points, spin-polarised): from 38 s (bands at 464 k-points) to 2.9 min (bands at 465 k-points) on 16 vCPUs, summing to 68 min.", "BoltzTraP2, band interpolation and Boltzmann transport, 4 runs (12 atoms, 17 bands): from 5 s (116 irreducible k-points) to 30 s (2,342 irreducible k-points) on 4 vCPUs (AMD EPYC), summing to 47 s.", "BoltzTraP2, band interpolation and Boltzmann transport, 2 runs (12 atoms, 17 bands): 1.9 min (6,712 irreducible k-points) and 10 min (13,462 irreducible k-points) on 32 vCPUs.", "Together these used 25 vCPU-hours."]}}